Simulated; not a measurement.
{"formula": "Ba2ZrSe2S2", "space_group": "I4/mmm", "property": "effective masses", "method": {"name": "r²SCAN+rVV10 without spin–orbit coupling or phonons, as the bare bands' conductivity masses, averaged over each edge's carriers at 300 K", "program": "The DFT code and BoltzTraP2 26.3.1", "known_error": "In our tests against HSE06 with spin–orbit coupling, r²SCAN's mean masses were 8% off for the electrons of 12 semiconductors and 13% off for the holes of nine, which were mostly too light."}, "notes": ["A carrier's mass is the harmonic mean over directions.", "The distance to the next band is the least at one k-point, among the states within 0.1 eV of the edge.", "Values are capped at 50 mₑ. A heavier mass is only rough, and the interpolation's noise can make it far too light."], "caution": "The crystal's structure or ground state is in some doubt; see the notes after the results.", "values": {"electron_mass_mₑ": 0.3, "electron_masses_by_direction_mₑ": {"in the ab plane": 0.2, "along c": "over 50"}, "electron_density_of_states_mass_mₑ": 0.96, "effective_density_of_conduction_states_at_300_K_per_cm3": 2.3e+19, "conduction_bottom_at": "Γ", "distance_to_the_next_conduction_band_eV": 0.82, "hole_mass_mₑ": 0.88, "hole_masses_by_direction_mₑ": {"in the ab plane": 1.5, "along c": 0.49}, "hole_density_of_states_mass_mₑ": 2.5, "effective_density_of_valence_states_at_300_K_per_cm3": 9.9e+19, "valence_top_at": "Γ", "distance_to_the_next_valence_band_eV": 0.05}, "structure": {"cell": {"a": 4.973, "c": 16.377}, "sites": [["Ba", "4e", 0, 0, 0.3614], ["Zr", "2a", 0, 0, 0], ["Se", "4e", 0, 0, 0.1654], ["S", "4c", 0, 0.5, 0]], "relaxed_in": "r²SCAN+rVV10", "starting_structure": "a calculated one, made by putting other elements into a structure from the Materials Project or the Crystallography Open Database and relaxing it with the learned potential PET-OMat"}, "ground_state": {"method": "r²SCAN+rVV10", "program": "dft", "energy_above_hull_meV_per_atom": 0, "magnetic_order": "none"}, "notes_on_the_results": {"notes": ["Electrons, whose edge lies at Γ: 0.20 mₑ in the ab plane and 1600 along c, with a harmonic mean of 0.30. Their density-of-states mass, with all bands and valleys, is 0.96 mₑ. At the edge's own wavevector, the next band lies 0.92 eV higher. Among the states within 0.1 eV of the edge, that vertical distance falls to about 0.82 eV.", "The remaining notes are on the crystal's structure and ground state.", "At its size, the gap in r²SCAN+rVV10 is typically 20 to 40% too narrow, by our tests, and can be under half the real one."]}, "run_times": {"this_property": ["r²SCAN+rVV10 single point with band energies, 2 runs (7 atoms, 147 k-points): 7 s (bands at 1 k-point) and 9 s (bands at 30 k-points) on 4 vCPUs (AMD EPYC).", "r²SCAN+rVV10 single point with band energies, 5 runs (7 atoms, 147 k-points): from 8 s (bands at 245 k-points) to 13 s (bands at 320 k-points) on 16 vCPUs (AMD EPYC), summing to 50 s.", "BoltzTraP2, band interpolation and Boltzmann transport (7 atoms, 4 bands, 678 irreducible k-points): 15 s on 4 vCPUs (AMD EPYC).", "Together these used 15 vCPU-minutes."]}}